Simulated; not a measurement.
{"formula": "Cs3AuBrF", "space_group": "P2_1/m", "property": "electric field gradients and quadrupole couplings", "method": {"name": "r²SCAN+rVV10", "program": "dft", "known_error": "These runs use's own PAW data, which differ from the ground state's."}, "notes": ["The gradients are for atoms at rest. Vzz is the tensor's principal value of largest size. A coupling is the size of eQVzz/h, for the isotope's tabulated quadrupole moment Q (Stone, IAEA, INDC(NDS)-0833, 2021). A site's number counts its element's sites in the structure's order.", "Spin–orbit coupling is left out, which can move the gradients at and beside Au. In our tests it moved some heavy elements' by next to nothing, and Bi's in Bi₂Se₃ by over half.", "The remaining notes are on the crystal's structure and ground state.", "In our tests on compounds of Rh, Ir, Pd, Pt or Au with oxygen or a halogen, the gap in r²SCAN+rVV10 was typically 30 to 50% narrower than HSE06's, which may itself be too wide."], "caution": "Some of these results are doubtful; see the notes after them.", "values": {"sites": {"Cs1": {"Vzz_1e21_V_per_m2": 6.57, "asymmetry": 0.18, "isotope": "133Cs", "quadrupole_coupling_size_MHz": 0.545, "highest_NQR_line_MHz": 0.116}, "Cs2": {"Vzz_1e21_V_per_m2": -10.8, "asymmetry": 0.84, "isotope": "133Cs", "quadrupole_coupling_size_MHz": 0.899, "highest_NQR_line_MHz": 0.178}, "Cs3": {"Vzz_1e21_V_per_m2": -8.14, "asymmetry": 0.35, "isotope": "133Cs", "quadrupole_coupling_size_MHz": 0.675, "highest_NQR_line_MHz": 0.143}, "Au": {"Vzz_1e21_V_per_m2": -2.42, "asymmetry": 0.14, "Vzz_axis": "at 68° to its shortest bond (to Cs)", "isotope": "197Au", "quadrupole_coupling_size_MHz": 31.9, "highest_NQR_line_MHz": 16.0}, "Br": {"Vzz_1e21_V_per_m2": 1.63, "asymmetry": 0.32, "isotope": "79Br", "quadrupole_coupling_size_MHz": 12.2, "highest_NQR_line_MHz": 6.19}, "F": {"Vzz_1e21_V_per_m2": -0.3, "asymmetry": 0.81}}}, "structure": {"cell": {"a": 10.356, "b": 4.927, "c": 10.586, "beta": 97.69}, "sites": [["Cs", "2e", 0.0961, 0.25, 0.3296], ["Cs", "2e", 0.3329, 0.25, 0.9991], ["Cs", "2e", 0.6009, 0.25, 0.3525], ["Au", "2e", 0.6632, 0.25, 0.7115], ["Br", "2e", 0.1471, 0.25, 0.6648], ["F", "2e", 0.5977, 0.25, 0.0981]], "relaxed_in": "r²SCAN+rVV10", "starting_structure": "a calculated one from the Alexandria database"}, "ground_state": {"method": "r²SCAN+rVV10", "program": "dft", "energy_above_hull_meV_per_atom": 121, "magnetic_order": "none"}, "notes_on_the_results": {"notes": ["By Löwdin's projections in the DFT code, Au's d orbitals hold 9.84 electrons, and dxy + dx²−y² − (dxz + dyz)/2 − dz² is −0.01, with z along the axis of Vzz. These counts move charge from anions to cations, so they compare only between sites with like neighbours, and to about 0.03 electron. A positive imbalance makes Vzz more positive, but uneven p orbitals, which aren't counted, often outweigh it.", "The gradient at Au is less sure than the known error says. Those of linear gold(I) were 11 to 38% too small, and those of square-planar gold(III) up to 1.9 mm/s off, most of all where the measured one is near zero.", "Where the asymmetry is near 1, Vzz's sign and axis say little."]}, "run_times": {"this_property": ["r²SCAN+rVV10 single point with electric field gradients (12 atoms, 72 k-points): 98 s on 4 vCPUs (Intel Xeon).", "r²SCAN+rVV10 single point (12 atoms, 72 k-points): 21 s on 16 vCPUs (Intel Xeon).", "Together these used 12 vCPU-minutes."]}}